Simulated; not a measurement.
{"formula": "SrZnO2", "space_group": "Pna2_1", "property": "quasiparticle band gap", "method": {"name": "G₀W₀ from r²SCAN with the DFT code's correction for the incomplete basis and the self-energy's off-diagonal terms, without phonons or spin–orbit coupling, but for the values that name the coupling", "program": "The DFT code, with the basis correction and the off-diagonal terms from", "known_error": "In our tests on 8 compounds of Zn, G₀W₀ from r²SCAN with the basis correction and the self-energy's diagonal alone missed 4 measured band gaps by 0.3 eV on average (by 11% in the median) and by 0.6 at worst, and was too wide in 3 and too narrow in 1. It lay from 0.13 eV below to 1.20 eV above the 4 measured optical gaps, which excitons can lower, and differed from them by 18% in the median. Spin–orbit coupling was included in those tests. This record also has the off-diagonal terms, which usually narrow the gaps of Zn's oxides. With them and with spin–orbit coupling, in 3 compounds of Zn, G₀W₀ from r²SCAN missed 3 measured band gaps by 0.2 eV on average (by 9% in the median) and by 0.3 at worst, and was too wide in 2 and too narrow in 1."}, "notes": ["For the gap with spin–orbit coupling, each band edge is moved as the coupling moves it in r²SCAN.", "Excitons absorb light below this gap: by some tens of meV in a covalent semiconductor, by up to several tenths of an eV in an oxide, and by 1 to 4 eV where molecular ions or separate groups, such as NO₂⁻ or VO₄³⁻, hold them.", "Coordinates of k are in the reciprocal axes of the conventional cell."], "caution": "Some of these results are doubtful; see the notes after them.", "values": {"band_gap_eV": 4.29, "gap_type": "direct, or nearly so", "valence_top_at": "Γ", "conduction_bottom_at": "Γ", "least_direct_gap_eV": 4.29, "numerical_error_eV": 0.25, "quasiparticle_weight_at_valence_top": 0.76, "quasiparticle_weight_at_conduction_bottom": 0.84, "gap_between_the_same_states_in_r²SCAN_eV": 2.5, "gap_between_the_same_states_with_bare_exchange_eV": 11.9, "band_gap_with_spin_orbit_eV": 4.29, "least_direct_gap_with_spin_orbit_eV": 4.29}, "measured": ["Measured on SrZnO2 (Pnma): band gap 3.95 eV (nanostructure, optical absorption edge)."], "structure": {"cell": {"a": 6.274, "b": 7.218, "c": 5.542}, "sites": [["Sr", "4a", 0.1265, 0.1138, 0], ["Zn", "4a", 0.0728, 0.6309, 0.013], ["O", "4a", 0.0185, 0.5996, 0.3608], ["O", "4a", 0.1132, 0.1506, 0.4434]], "relaxed_in": "r²SCAN", "starting_structure": "a calculated one from the Alexandria database"}, "ground_state": {"method": "r²SCAN", "program": "dft", "energy_above_hull_meV_per_atom": 87, "band_gap_eV": 2.5, "magnetic_order": "none"}, "notes_on_the_results": {"notes": ["Other k-points, in another valley or along a flat band, lie so near an edge in energy that whether the gap is direct is too close to tell. Taken at face value, the valence band is 0.02 eV lower at a point near k = (0.2, 0.25, 0) than at Γ.", "On 32 k-points, with the screening and the empty bands cut off at 100 eV, G₀W₀'s gap is an unconverged 3.77 eV between the two states that form the edges with the basis correction, but before the bands mix. Extrapolating the mesh, from 16 and 32 points, changes that by −0.01 eV. The DFT code's own correction for the incomplete basis, taken from two further runs on that finer mesh, one without it and one with it and with the program's own choice of bands and screening cutoff, changes it by +0.62 eV. The self-energy's off-diagonal terms, which let the bands mix, are from one more run on that mesh, and change the gap by −0.09 eV. The numerical error is about ±0.25 eV, mostly from the basis. The basis's share of that error isn't measured for this crystal, but is taken as 40% of the correction, and at least 0.25 eV. That of the mixing isn't estimated, and is left out.", "Where r²SCAN mixes Zn's filled 3d levels into the valence top, the off-diagonal terms can undo part of that and raise the top, though no second code has checked by how much.", "The weights Z, the gaps between the same states and any remark on the bands' order are for the states before they mix.", "The compact d levels of Zn converge very slowly with the basis in GW, so where they form a band edge, the gap rests on the DFT code's correction for that basis, and may be off by a few tenths of an eV. Its accuracy isn't established for Zn, where the error may be larger.", "Spin–orbit coupling changes r²SCAN's gap by under 0.02 eV.", "The quasiparticle equation is linearised, but for the off-diagonal terms' effect, which is the difference between its roots with and without them. The weights Z are from the runs without the basis correction.", "The DFT code gives the quasiparticle levels and their correction for the basis, and our own scripts extrapolate them in k-points and interpolate them onto a denser mesh of k-points.", "The remaining notes are on the crystal's structure and ground state.", "The crystal lies 87 meV per atom above another structure of this formula, a measured one (COD 1540012) in space group Pnma."]}, "run_times": {"this_property": ["G₀W₀@r²SCAN quasiparticle energies with their ground state (16 atoms, 16 k-points, 638 bands, 100 eV screening cutoff): 53 s on 4 vCPUs (Intel Xeon).", "G₀W₀@r²SCAN quasiparticle energies with their ground state (16 atoms, 32 k-points, 638 bands, 100 eV screening cutoff): 59 s on 16 vCPUs (Intel Xeon).", "r²SCAN single point with band energies, 2 runs (16 atoms, 36 k-points): 8 s (bands at 1 k-point) and 10 s (bands at 7 k-points) on 4 vCPUs (Intel Xeon).", "G₀W₀@r²SCAN quasiparticle energies without the basis correction, with their ground state (16 atoms, 32 k-points, 638 bands, 100 eV screening cutoff): 7.2 min on 4 vCPUs (Intel Xeon).", "G₀W₀@r²SCAN quasiparticle energies with the basis correction, with their ground state (16 atoms, 32 k-points, 398 bands, 100 eV screening cutoff): 7.7 min on 4 vCPUs (Intel Xeon).", "G₀W₀@r²SCAN quasiparticle energies with the basis correction and off-diagonal terms, with their ground state (16 atoms, 32 k-points, 398 bands, 100 eV screening cutoff): 9.2 min on 4 vCPUs (Intel Xeon).", "r²SCAN+SOC single point with band energies (16 atoms, 36 k-points, with a search for the band edges over many further k-points): 17 s on 16 vCPUs (Intel Xeon).", "Together these used 2.0 vCPU-hours."]}}